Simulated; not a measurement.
{"fragment": "N(CH3)2", "formula": "C2H6N", "covered_by": "Si*, 18 in the cell, or 11.8 a nm²", "face": "TaSi₂(10-12)", "about": "Part of a network of reactions for the thermal atomic layer deposition of TaSi2 on itself. The slab was cut from the crystal at rev-vdW-DF2's lattice (a = 4.800, c = 6.586 Å), and is 7.6 Å thick, with its lowest 52% of atoms held and Si outermost. In rev-vdW-DF2 it had the lowest surface energy of 24 endings of 6 low-index faces that aren't polar, each in its smallest cell, at chemical potentials midway between those of the film's equilibria with its two neighbouring solids. In rev-vdW-DF2's tests of this slab with Cl, CO and an adatom, a finer k-mesh than the energies' moved an energy of adsorption by up to 0.009 eV (0.6%), a wider cell (where the site was the same) by 0.01 eV (0.7%), and more held layers by 0.06 eV (3.8%), where the percentages are of those energies' mean size.", "method": "Plane-wave PAW DFT in our DFT code. rev-vdW-DF2 made the structures and vibrations, from starts that learned potentials proposed, and r²SCAN+rVV10, optB88-vdW and RPBE are single points on those structures. optB88-vdW is close kin to rev-vdW-DF2, so their agreement shows little. RPBE has no dispersion, so it binds large fragments too weakly, to the slab and to each other. A star marks what is adsorbed. Energies are electronic, with no zero-point energy unless they say so. PET-MAD ran with D3 dispersion. The slab is Ta27Si60, with its lowest 45 atoms held, in a cell of 1.53 nm² by 27.5 Å, with a dipole correction. Its k-mesh is 2×2 shifted for structures and 3×3 shifted for energies, which are extrapolated from a Gaussian smearing of 0.2 eV. Each energy had a search for lower electronic states. rev-vdW-DF2's also tested for a magnet, and the other methods have spin only where it found one. In a bond or a structure the slab's atoms are marked (s) and the layer's (l), and z is from the slab's highest atom under the layer alone. Atoms count as bonded within 1.22 times the sum of their covalent radii plus 0.1 Å, and hollows of different stacking aren't told apart. Wavenumbers are with the slab held still, so by the reduced mass the stretch of a bond to one of its atoms is too low, by up to about half where that atom is much the lighter. The layer is held still too, so the stretch of a heavy atom's bond to one of its light atoms can be several times too low. The layer serves as the surface. Its atoms stay near their places in the lowest arrangement found in which all touch the slab, and none of the slab's moves by over about 1.8 Å. Each energy is taken against that layer alone. Whatever the equation names is added to the whole layer. Whether such a layer would form, or last at a process's temperature, isn't tested here.", "the_layer_alone_in_rev-vdW-DF2": {"copies_by_their_bonds": {"Si to 1 Si and 1 Ta": 5, "Si to 3 Si and 1 Ta": 4, "Si to 2 Si and 2 Ta": 4, "Si to 1 Si": 2, "Si to 4 Si and 2 Ta": 1, "Si to 1 Si and 2 Ta": 1, "no bond to the slab": 1}, "contacts_of_bonding_length_between_copies": {"Si–Si": 20}, "it_rebuilds_the_face": "It moves atoms of the slab by up to about 1.6 Å."}, "known_errors": ["Against 9 binding energies of H, O and small molecules on Ru, Rh and Ir, derived from measurements, the mean absolute error was 0.33 eV (29% of the mean size) in rev-vdW-DF2, 0.49 (43%) in r²SCAN+rVV10, 0.33 (29%) in optB88-vdW and 0.29 (25%) in RPBE. In rev-vdW-DF2, all of them were too strong. RPBE's error is mostly that of NH₃ and two alkanes, which it binds too weakly or not at all. In rev-vdW-DF2, 7 differences between them of over 0.2 eV (0.61 on average) were 25% off, and 100% had the right sign. So rev-vdW-DF2 missed our pass mark (0.2 eV and 25%, with differences under 50% off and 85% right in sign). Trends between faces are barely tested. No measured case had a halogen, a precursor or a large ligand, or was on Mo or a compound.", "That check is of clean faces. Among spectators only two values were checked, water's binding among O on Ru and CO's barrier to burning among O on Rh (with 0.44 of a layer, against the measured 0.5), and the mean absolute error was 0.18 eV (20% of the mean size) in rev-vdW-DF2, 0.33 (37%) in r²SCAN+rVV10, 0.18 (21%) in optB88-vdW and 0.27 (30%) in RPBE. These are too few for a pass.", "A lower arrangement may exist. A fragment that is no step's reactant has seldom had such a start.", "Of 161 random states and tops on covered faces, a search twice as long from another seed found one lower by over 0.1 eV for 29 (18%), by 1.12 eV at most, and only a higher one for 25. It found one for 1 of the 2 that had none.", "In 14 random cases with no spin in the narrower cells, VASP's r²SCAN+rVV10 gave the saddles' heights over their two ends within 0.008 eV of this program's on average (1.0% of their mean size), and 0.04 eV at worst."], "search": "The learned potential PET-MAD relaxed 112 starts, and then 64 changes to the lowest. Another learned potential relaxed the lowest again, with more starts. DFT relaxed 4 of the proposed structures.", "reaction": "2 CH4(g) + NH3(g) → N(CH3)2* + 2.5 H2(g)", "its_energy_eV": {"covered": {"rev-vdW-DF2": 0.75, "r²SCAN+rVV10": 0.89, "optB88-vdW": 0.67, "RPBE": 1.62, "range": "0.95 eV, 97% of their mean size (0.22 eV without RPBE)", "signs": "agree"}, "clean": {"rev-vdW-DF2": 0.6, "r²SCAN+rVV10": 0.73, "optB88-vdW": 0.56, "RPBE": 1.83}}, "rise_from_the_clean_face_eV": {"rev-vdW-DF2": 0.15, "r²SCAN+rVV10": 0.16, "optB88-vdW": 0.11, "RPBE": -0.21, "range": "0.37 eV, 235% of their mean size (0.05 eV without RPBE)", "signs": "differ, but only by RPBE's"}, "in_rev-vdW-DF2": {"bonded": "N to 1 Si", "bonded_on_the_clean_face": "N to 1 Si and 1 Ta", "bonds_to_the_slab_Å": {"N5–Si(l)": [1.73]}, "own_bonds_Å": {"C1–H2": 1.1, "C1–H3": 1.11, "C1–H4": 1.1, "C1–N5": 1.46, "N5–C6": 1.46, "C6–H7": 1.11, "C6–H8": 1.1, "C6–H9": 1.1}, "bader_charge_e": -0.71, "bader_charges_e": {"C1": 0.33, "H2": 0.01, "H3": -0.0, "H4": 0.01, "N5": -1.42, "C6": 0.34, "H7": -0.0, "H8": 0.01, "H9": 0.01}, "work_function_eV": {"the_layer_alone": 4.92, "with_it": 4.47}, "structure_Å": "C1 0.00 0.00 3.83; H2 -0.50 -0.16 4.79; H3 1.09 -0.11 3.99; H4 -0.33 -0.79 3.14; N5 -0.35 1.31 3.30; C6 0.03 2.40 4.20; H7 1.13 2.42 4.38; H8 -0.47 2.27 5.17; H9 -0.26 3.37 3.78; Si(l) -0.34 1.59 1.58"}, "run_times": ["a search for a fragment's layers with the learned potential PET-MAD (120 atoms): 3,167 s on 16 vCPUs (AMD EPYC).", "anneals by molecular dynamics, and relaxations with a learned potential, and not DFT (105 atoms): 94 s on one shared H100.", "relaxations with a learned potential, and not DFT, 2 runs (105 to 114 atoms): 2 to 24 s each on one shared H100.", "rev-vdW-DF2 relaxation of a slab in our DFT code, 9 runs (105 to 114 atoms): 73 to 857 s each on 16 vCPUs (AMD EPYC, Intel Xeon).", "rev-vdW-DF2 single point on a slab in our DFT code, with a search for lower electronic states, 4 runs (105 to 114 atoms): 32 to 478 s each on 16 vCPUs (AMD EPYC).", "a search for a fragment's poses with the learned potential PET-MAD (114 atoms): 917 s on 16 vCPUs (AMD EPYC).", "r²SCAN+rVV10 single point on a slab in our DFT code, with a search for lower electronic states, 2 runs (105 to 114 atoms): 437 to 628 s each on 16 vCPUs (Intel Xeon).", "optB88-vdW single point on a slab in our DFT code, with a search for lower electronic states, 2 runs (105 to 114 atoms): 74 to 106 s each on 16 vCPUs (AMD EPYC).", "RPBE single point on a slab in our DFT code, with a search for lower electronic states, 2 runs (105 to 114 atoms): 79 to 133 s each on 16 vCPUs (AMD EPYC, Intel Xeon).", "rev-vdW-DF2 force constants of an adsorbate by finite differences in our DFT code, 2 runs (114 atoms): 925 to 2,532 s each on 16 vCPUs (Intel Xeon)."]}